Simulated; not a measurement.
{"property": "capture of carriers at a defect's level", "host": "rutile SnO₂", "formula": "SnO2", "space_group": "P4_2/mnm", "defect": "Zn on a site of Sn", "symbol": "Zn_Sn", "level": "(0/-1)", "series": ["Capture at the levels of Zn_Sn in rutile SnO₂", "Capture at the (0/-1) level of Zn_Sn in rutile SnO₂, alone and with a neighbouring defect", "Capture at the (0/-1) level of defects on a site of Sn in rutile SnO₂", "Capture at the (0/-1) level of Zn on a cation's site, in several hosts"], "method": "Every value is calculated by DFT, and not measured, in our plane-wave PAW DFT code. Each is under its method's name: the screened hybrid HSE06; DD-r²SCAN, which is r²SCAN with a share of 1/ε∞ = 0.243 of unscreened exact exchange; the middle-range hybrid HISS; or plain r²SCAN, whose gap is too narrow. The cell has 120 sites, on r²SCAN's lattice, with one mean-value k-point and smooth cutoffs centred on 510 eV (HSE06 and HISS) and 540 eV (DD-r²SCAN and r²SCAN). Each charge's start came from a search of many sites, shapes and spins in r²SCAN and HSE06, on an earlier build. HSE06 relaxed those starts. To find two states that a downhill path joins, one charge's structure is then given the other charge and relaxed. Each method relaxed both states at those spins, and followed each along the line through the minima, with closed shells kept unpolarised. Lower electronic states were searched for at both minima's structures, and not at the other points. The points take a looser SCF tolerance than the default, which moved a test's energy by under 0.2 meV. Where the carrier leaves its orbital on the defect, the difference of the two curves is extended as a straight line. Levels have Kumagai and Oba's correction (Phys. Rev. B 89, 195205), and count from that method's own band edges. The ions beyond the cell are added, as a second vibration that a point charge displaces, to the relaxation energies, Huang–Rhys factors, light, barriers and cross-sections. Cross-sections follow Alkauskas, Yan and Van de Walle (Phys. Rev. B 90, 075202), on each method's anharmonic curves. All take HSE06's electron–phonon coupling with the bands within 26 meV of the edge, uncorrected for the cell's charge, and a point charge's Sommerfeld factor at HSE06's harmonic mean mass. That analysis is by our own code. There is no spin–orbit coupling, dispersion term, vibrational entropy or narrowing of the gap by vibrations.", "lab_check": {"result": "This kind missed most of the marks that were set before it was compared with measurements. Only its levels passed. The figures are HSE06's, mostly for Si, Ge and GaN, and no gate oxide or silicon nitride was checked.", "levels": "Passed in HSE06 and DD-r²SCAN, and missed in the other two. 55 of 57 were found, and missed by 0.13 eV on average (10% of the gap), and by up to 0.67. DD-r²SCAN's missed by 0.13, HISS's by 0.18 and r²SCAN's by 0.28. Differences within a host missed by 0.14 eV, which is 90% of their mean size, though those over 0.2 eV had the right sign in 93% of pairs. The only three in oxides (Ga₂O₃ and ZnO) were all about 0.4 eV too shallow (34 to 71% of their depth). HSE06's gaps of GaN and AlN are 8% too narrow, and the other hybrids' 5 to 16% too wide. Oxides' gaps may be further off.", "relaxation_energies": "Missed. 20 were too large by 0.17 eV on average (53% of the measured mean), as an offset and not a factor, and the other hybrids' were larger still. In GaN about 0.07 eV of that comes from how the measured ones are defined. Changes within a host were good to 28%, and those over 0.1 eV had the right sign in 96% of pairs. Ten phonon energies were 37% too low, largely as they leave out the ions beyond the cell.", "light": "Missed. All 16 energies were too low, by 0.45 eV on average (17%; DD-r²SCAN's missed by 12% and HISS's by 11%) and by up to 1.3 in ZnO, though changes over 0.2 eV within a host all had the right sign. Ten widths in GaN were within 11% on average, but their order was unreliable.", "cross_sections": "Missed badly. 30 of 44 got a value. The 16 that release under three times their relaxation energy were off by a median factor of 10, and by up to 10⁵. The other 14 were off by a median factor of about 6,000, and by up to 10¹⁰ or more, nearly all too low, as were all 7 at attractive centres.", "barriers": "Missed. The cross-sections' own had a value for only 11, which missed by 0.02 eV on average, or as much as their size. Of the 16 classical barriers on the curves, 8 were under 0.1 eV, and the rest were 0.12 to 2.3 eV. So a high barrier or a small cross-section here doesn't show that the real capture is slow."}, "known_error": "A random sample, of 69 levels of 25 defects, was repeated in HSE06 in a cell about twice as large, at one k-point. In gaps over 2 eV the levels moved by 0.3% of the gap on average, the relaxation energies by 1.5% of their mean and the barriers by 5% of theirs. In narrower gaps those were 1.3%, 7% and 27%, the last mostly in a few cases. Cross-sections typically moved under twofold, but at worst by over 10⁵ (in Ge). By the later, fuller set of those repeats, about one in nine distances between the minima, and one in seven Huang–Rhys factors, moved by 10% or more. Searching 26 crossings in all coordinates changed their barriers by about 20% of their mean, and lowered 5 by over 0.1 eV. In a small cell, VASP's HSE06 repeated 172 sums of the two relaxation energies to 0.3% of their mean in the wider gaps, and to 0.5% in the narrower. In one more it ended in another electronic state, and was 55% higher. A barrier that rests on an extended curve is rough. Searching 61 defects again, with three times the random moves, found a lower state at 7 of their 183 stable charges (4%).", "definitions": "Q is the mass-weighted distance along the straight line from the higher charge's minimum (x = 0) to the lower's (x = 1). A charge's relaxation energy is its energy at the other's structure above its own minimum. Its phonon energy is from the cell's curvature along Q about that minimum, and its Huang–Rhys factor counts the phonons in its relaxation. A barrier on the curves is the least classical energy at which the two states meet, with the carrier at its band's edge. Tunnelling or a crossing off the line can make a real activation energy far lower, and a repulsive centre's field adds to it. Marcus's is (released − λ)²/4λ, for the mean relaxation energy λ, where the two are within twofold. A capture is inverted if it releases more than the final charge's relaxation energy. Light's energies are vertical ones, between the level and that band's edge. They're given where they lie in the gap and both charges keep the carrier on the defect, and don't show that it glows. A width is at half height, for a Gaussian. It takes one vibration along the line for all those in the cell, and so is narrower than they would give wherever soft and stiff ones both take part. A cross-section is for direct capture by many phonons alone, into one final structure, and is the coefficient over √(3kT/m), with the density-of-states mass. It leaves out capture through excited or hydrogen-like states, other vibrations, Auger capture and light, so a real one can be far larger. The carrier is taken to be in its band, though many oxides trap holes by themselves. A host's atom between the sites, with an empty site beside it, has sometimes just swung aside by about 1 Å, with its bonds whole. A small v is a vacancy.", "notes_with_values_in_HSE06_unless_they_name_another_method": ["Some of these results are doubtful; see the notes after them."], "band_gap_eV": {"HSE06": 2.86, "DD-r²SCAN": 3.99, "HISS": 4.05, "r²SCAN": 1.78}, "level_above_valence_band_eV": {"HSE06": 0.99, "DD-r²SCAN": 1.68, "HISS": 1.7, "r²SCAN": 0.18}, "distance_between_the_minima_u½Å": {"HSE06": 3.34, "DD-r²SCAN": 3.41, "HISS": 3.52, "r²SCAN": 0.71}, "longest_move_of_an_atom_Å": {"HSE06": 0.18, "DD-r²SCAN": 0.19, "HISS": 0.2, "r²SCAN": 0.03}, "part_of_each_relaxation_energy_from_ions_beyond_the_cell_eV": 0.28, "states": [{"charge": 0, "net_spin_μB": 2, "structure_in_HSE06": "One Zn lies 0.32 Å from a 6-fold site of Sn, with 6 O at 1.98 to 2.32 Å.", "relaxation_is_a_rough_one_from_an_extended_curve_in": "r²SCAN", "relaxation_energy_eV": {"HSE06": 0.94, "DD-r²SCAN": 1.23, "HISS": 1.4, "r²SCAN": 0.33}, "phonon_energy_meV": {"HSE06": 26, "DD-r²SCAN": 26, "HISS": 27, "r²SCAN": 26}, "Huang_Rhys_factor": {"HSE06": 29.0, "DD-r²SCAN": 40.0, "HISS": 45.0, "r²SCAN": 5.4}}, {"charge": -1, "net_spin_μB": 1, "structure_in_HSE06": "One Zn lies on a 6-fold site of Sn, with 6 O at 2.01 to 2.28 Å.", "relaxation_energy_eV": {"HSE06": 1.3, "DD-r²SCAN": 1.38, "HISS": 1.45, "r²SCAN": 0.35}, "phonon_energy_meV": {"HSE06": 30, "DD-r²SCAN": 30, "HISS": 30, "r²SCAN": 34}, "Huang_Rhys_factor": {"HSE06": 38.0, "DD-r²SCAN": 40.0, "HISS": 43.0, "r²SCAN": 5.6}}], "electron_capture": {"reaction": "Zn_Sn(0) + e⁻ → Zn_Sn(-1)", "centre": "neutral", "energy_released_eV": {"HSE06": 1.87, "DD-r²SCAN": 2.31, "HISS": 2.35, "r²SCAN": 1.6}, "barrier_rests_on_an_extended_curve_in": "HSE06 and r²SCAN", "barrier_on_the_curves_eV": {"HSE06": 0.06}, "Marcus's_barrier_eV": {"HSE06": 0.13, "DD-r²SCAN": 0.19, "HISS": 0.15, "r²SCAN": 1.17}, "emitted_light_eV": {"HSE06": 0.57, "DD-r²SCAN": 0.93, "HISS": 0.91, "r²SCAN": 1.25}, "its_width_at_0_K_eV": {"DD-r²SCAN": 0.53, "HISS": 0.54, "r²SCAN": 0.37}, "absorbed_light_that_frees_the_carrier_eV": {"HSE06": 2.81, "DD-r²SCAN": 3.55, "HISS": 3.75}, "doubts_on_the_cross_section": "The coupling along the line is very weak, as it is where symmetry forbids it, so other vibrations, or a band just past the edge, may carry the capture. The coupling was taken at a minimum beyond the stretch over which the curves follow one orbital, so it may be another orbital's. With the coupling at Zn_Sn(0) instead, HSE06 gives 2.6e-20 cm², though that coupling may be another orbital's.", "direct_multiphonon_cross_section_at_300_K_cm²": {"HSE06": 2.1e-17, "DD-r²SCAN": 1.3e-18, "HISS": 2e-18}, "its_range_among_the_hybrids_in_decades": 1.2, "in_HSE06": {"coupling_eV_per_u½Å": 0.0033, "coupling_taken_at": "Zn_Sn(-1)", "Sommerfeld_factor_at_300_K": 1.0, "coefficient_at_300_K_cm³_per_s": 5e-10, "cross_section_cm²": {"150 K": 1.6e-17, "450 K": 2.4e-17}, "its_activation_energy_near_300_K_eV": 0.01}}, "hole_capture": {"reaction": "Zn_Sn(-1) + h⁺ → Zn_Sn(0)", "centre": "attractive", "energy_released_eV": {"HSE06": 0.99, "DD-r²SCAN": 1.68, "HISS": 1.7, "r²SCAN": 0.18}, "barrier_rests_on_an_extended_curve_in": "HSE06, DD-r²SCAN, HISS and r²SCAN", "barrier_on_the_curves_eV": {"HSE06": 0.0, "DD-r²SCAN": 0.03, "HISS": 0.02, "r²SCAN": 0.02}, "Marcus's_barrier_eV": {"HSE06": 0.0, "DD-r²SCAN": 0.03, "HISS": 0.01, "r²SCAN": 0.02}, "emitted_light_eV": {"DD-r²SCAN": 0.44, "HISS": 0.3}, "absorbed_light_that_frees_the_carrier_eV": {"HSE06": 2.29, "DD-r²SCAN": 3.06, "HISS": 3.14, "r²SCAN": 0.53}, "doubts_on_the_cross_section": "The coupling was taken at a minimum beyond the stretch over which the curves follow one orbital, so it may be another orbital's. The coupling is that of one of several orbitals of nearly the same energy, so the carrier's own may differ. A value over 3.1e-14 cm² passes what s-wave scattering allows at 300 K, so it only shows that the capture is very fast.", "direct_multiphonon_cross_section_at_300_K_cm²": {"HSE06": 2.7e-13, "DD-r²SCAN": 1.4e-13, "HISS": 2e-13}, "its_range_among_the_hybrids_in_decades": 0.3, "in_HSE06": {"coupling_eV_per_u½Å": 0.027, "coupling_taken_at": "Zn_Sn(0)", "Sommerfeld_factor_at_300_K": 17.0, "coefficient_at_300_K_cm³_per_s": 2.7e-06, "cross_section_cm²": {"150 K": 6.3e-13, "450 K": 1.6e-13}, "its_activation_energy_near_300_K_eV": -0.03}}, "agreement_between_methods": {"the_level_lies": {"in the gap's lower half": "HSE06, DD-r²SCAN, HISS and r²SCAN"}, "the_lower_barrier_on_the_curves_is": {"the hole's": "HSE06, DD-r²SCAN, HISS and r²SCAN"}, "the_electron's_capture_is": {"inverted": "HSE06, DD-r²SCAN, HISS and r²SCAN"}, "the_hole's_capture_is": {"inverted": "HSE06, DD-r²SCAN and HISS", "not inverted": "r²SCAN"}, "range_of_λ_among_the_hybrids_as_percent_of_its_mean": 24}, "atoms_in_HSE06": {"orbital_that_takes_the_carrier": "By Löwdin's projections at x = 0.5 and one k-point, which can make like atoms differ, it has 80% on O5 (mostly p), and 2% on the half of the atoms that is furthest from the defect.", "bonds_and_near_distances_that_change_most_Å_from_0_to_-1": ["O5–Zn1 2.322 → 2.136", "Sn1–O5 2.159 → 2.004", "Sn2–O5 2.143 → 1.990", "O2–Zn1 1.980 → 2.085", "Sn2–O8 2.011 → 2.105", "Sn1–O7 2.028 → 2.097"], "columns": "atom | place at x = 0, in Å from the defect's middle | move to x = 1, in Å | moments at x = 0 and 1, in μB | Bader charges likewise", "nearest_atoms": ["Zn1 | 0.00 0.00 0.00 | -0.12 0.12 -0.08 | 0.01 0.00 | 1.43 1.43", "O1 | 0.74 -0.74 -1.68 | -0.01 0.00 0.00 | 0.00 0.00 | -1.30 -1.32", "O2 | 0.74 -0.74 1.68 | -0.03 0.02 -0.04 | 0.00 0.00 | -1.30 -1.30", "O3 | -1.69 -1.22 0.00 | -0.01 -0.02 0.02 | 0.03 0.01 | -1.29 -1.29", "O4 | 1.20 1.71 0.00 | 0.04 0.00 0.02 | 0.03 0.01 | -1.28 -1.29", "O5 | -1.17 1.17 -1.63 | 0.02 -0.02 0.00 | 0.87 0.00 | -0.73 -1.31", "O6 | -1.17 1.17 1.63 | -0.01 0.01 0.02 | 0.87 0.86 | -0.73 -0.74", "Sn1 | -0.14 0.14 -3.23 | -0.08 0.08 0.08 | 0.01 0.00 | 2.63 2.63", "Sn2 | -2.68 2.69 -1.60 | 0.12 -0.13 -0.01 | 0.01 0.00 | 2.62 2.62", "O7 | 0.73 -0.72 -4.85 | -0.03 0.03 0.05 | 0.00 0.00 | -1.32 -1.32", "O8 | -4.09 4.12 -1.59 | 0.05 -0.07 0.00 | 0.00 0.00 | -1.32 -1.31"]}, "curves_in_HSE06": {"columns": "x | Q in u½Å | the cell's energy in eV above its own minimum, of Zn_Sn(0) | of Zn_Sn(-1). Brackets mark a point that the curve leaves out, as one charge's electrons are changing their state there or before it, and a dash one that wasn't obtained.", "points": ["-1.77 | -5.90 | 2.597 | –", "-1.29 | -4.30 | 1.394 | –", "-0.83 | -2.78 | 0.594 | –", "-0.40 | -1.33 | 0.138 | (1.243)", "0.00 | 0.00 | 0.000 | (1.018)", "0.25 | 0.83 | 0.055 | 0.593", "0.50 | 1.67 | 0.219 | 0.272", "0.75 | 2.50 | 0.477 | 0.070", "1.00 | 3.34 | (0.662) | 0.000", "1.36 | 4.52 | (0.931) | 0.155", "1.69 | 5.65 | – | 0.619", "2.02 | 6.75 | – | 1.421", "2.35 | 7.85 | – | 2.625"]}, "host_crystal": {"primitive_cell_Å": ["0.0000 0.0000 3.2007", "4.7596 0.0000 0.0000", "0.0000 4.7596 0.0000"], "supercell_matrix": [[-2, 2, -1], [2, -1, -2], [-2, -2, 1]], "nearest_image_Å": 12.4, "means_over_directions_in_r²SCAN": {"optical_permittivity": 4.12, "static_permittivity": 11.2, "mean_longitudinal_optical_phonon_meV": 79}, "masses_of_one_band_and_valley_in_HSE06": {"electron": {"density_of_states": 0.23, "harmonic_mean": 0.23}, "hole": {"density_of_states": 1.4, "harmonic_mean": 1.4}}}, "notes_on_the_results": {"notes_with_values_in_HSE06_unless_they_name_another_method": ["The search for starts, in HSE06 or r²SCAN, met a state a little under its own lowest Zn_Sn(0), at this charge or another, in which the host had rearranged further or another defect had formed. That state wasn't taken as a start.", "In HSE06 and DD-r²SCAN the carrier changes its orbital on the defect between the minima. The curves keep to one orbital, so barriers beyond that change are less sure.", "In r²SCAN an atom ended over 0.25 Å from its start, so the values are for another structure than HSE06's."]}, "run_times": ["HSE06 relaxation and search for lower electronic states in our DFT code, 3 runs (120 atoms): 25 to 33 s each on one H100.", "HSE06 in our DFT code: both charges' relaxations, the points of both curves, and the searches for lower electronic states (120 atoms): 228 s on one H100.", "HSE06 relaxation of the perfect supercell, and band edges in the primitive cell, in our DFT code (120 atoms): 16 s on one H200.", "HSE06 electron–phonon couplings with the band edges in our DFT code (120 atoms): 126 s on one H100.", "DD-r²SCAN in our DFT code: both charges' relaxations, the points of both curves, and the searches for lower electronic states (120 atoms): 304 s on one H100.", "DD-r²SCAN relaxation of the perfect supercell, and band edges in the primitive cell, in our DFT code (120 atoms): 12 s on one H200.", "HISS in our DFT code: both charges' relaxations, the points of both curves, and the searches for lower electronic states (120 atoms): 243 s on one H100.", "HISS relaxation of the perfect supercell, and band edges in the primitive cell, in our DFT code (120 atoms): 22 s on one H200.", "r²SCAN in our DFT code: both charges' relaxations, the points of both curves, and the searches for lower electronic states (120 atoms): 795 s on 32 vCPUs (AMD EPYC 9755).", "r²SCAN relaxation of the perfect supercell, and band edges in the primitive cell, in our DFT code (120 atoms): 14 s on 32 vCPUs (Intel Xeon)."]}